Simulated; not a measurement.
{"formula": "Ca4Au3Sn", "space_group": "R-3m", "property": "Mössbauer parameters", "of": {"nucleus": "197Au"}, "method": {"name": "r²SCAN", "program": "dft", "known_error": "Those of linear gold(I) were 11 to 38% too small, and those of square-planar gold(III) up to 1.9 mm/s off, most of all where the measured one is near zero."}, "notes": ["Spin–orbit coupling is left out, which can move the gradients at and beside Au and Sn. In our tests it moved some heavy elements' by next to nothing, and Bi's in Bi₂Se₃ by over half.", "The line was fitted to shifts from −1.47 to +2.45 mm/s, so one outside that range may be further off."], "caution": "Some of these results are doubtful; see the notes after them.", "structure": {"cell": {"a": 5.164, "c": 25.6}, "sites": [["Ca", "6c", 0, 0, 0.1212], ["Ca", "6c", 0, 0, 0.3722], ["Au", "3a", 0, 0, 0], ["Au", "6c", 0, 0, 0.25], ["Sn", "3b", 0, 0, 0.5]], "relaxed_in": "r²SCAN", "starting_structure": "a calculated one from the Alexandria database"}, "values": {"sites": {"Au1": {"isomer_shift_mm_per_s": null, "quadrupole_splitting_mm_per_s": 0.03}, "Au2": {"isomer_shift_mm_per_s": null, "quadrupole_splitting_mm_per_s": -0.37, "Vzz_1e21_V_per_m2": -3.51, "asymmetry": 0, "Vzz_axis": "along c (towards a neighbouring Ca)"}}}, "ground_state": {"method": "r²SCAN", "program": "dft", "energy_above_hull_meV_per_atom": 22, "magnetic_order": "none"}, "notes_on_the_results": {"notes": ["The parameters are for atoms at rest. Velocities are for the γ ray of 77.3 keV. The splitting has the sign of eQVzz, for the ground level's tabulated quadrupole moment Q of +547 mb (Stone, IAEA, INDC(NDS)-0833, 2021). A site's number counts its element's sites in the structure's order.", "At Au1 the isomer shift comes out as +6.99 mm/s.", "At Au1, a coarser mesh of k-points changes the quadrupole splitting by 0.02 mm/s.", "So its gradient, in 10²¹ V/m², isn't given as a value: Vzz = +0.28 along c (towards a neighbouring Ca) and η = 0.", "At Au2 the isomer shift comes out as +6.12 mm/s.", "At Au2, a coarser mesh of k-points changes the quadrupole splitting by 0.02 mm/s.", "By Löwdin's projections in the DFT code, Au1's d orbitals hold 9.72 electrons, and dxy + dx²−y² − (dxz + dyz)/2 − dz² is 0.00, with z along the axis of Vzz; Au2's d orbitals hold 9.72 electrons, and dxy + dx²−y² − (dxz + dyz)/2 − dz² is 0.00, with z along the axis of Vzz. These counts move charge from anions to cations, so they compare only between sites with like neighbours, and to about 0.03 electron. A positive imbalance makes Vzz more positive, but uneven p orbitals, which aren't counted, often outweigh it.", "The isomer shift is against a source in Pt, from the density at the nucleus by a straight line that is fitted to the measured shifts of 12 sites. It misses those by nearly a fifth of their range, so the shift isn't given as a value."]}, "run_times": {"this_property": ["r²SCAN single point with electric field gradients (8 atoms, 2,048 k-points): 51 s on 4 vCPUs (Intel Xeon).", "r²SCAN single point with electric field gradients on a coarser k-mesh as a check (8 atoms, 1,323 k-points): 44 s on 4 vCPUs (Intel Xeon).", "r²SCAN single point (8 atoms, 500 k-points): 24 s on 4 vCPUs (AMD EPYC).", "Together these used 7.9 vCPU-minutes."]}}